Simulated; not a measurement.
{"formula": "CrZrTiO6", "space_group": "P4_2nm", "property": "effective masses", "method": {"name": "r²SCAN+U without spin–orbit coupling or phonons, as the bare bands' conductivity masses, averaged over each edge's carriers at 300 K", "program": "The DFT code and BoltzTraP2 26.3.1"}, "notes": ["A carrier's mass is the harmonic mean over directions.", "The distance to the next band is the least at one k-point, among the states within 0.1 eV of the edge.", "A density-of-states mass is that of one band with both spins which would hold as many carriers.", "The moments are held in their order, which a real crystal may have lost at 300 K. Another order, even of nearly the same energy, can halve or double a heavy mass.", "These masses can depend strongly on the U, and with the same U two codes differed by a quarter in one of our tests. Real carriers in such a crystal may hop as small polarons, which are left out.", "Coordinates of k are in the reciprocal axes of the conventional cell.", "The remaining notes are on the crystal's structure and ground state.", "r²SCAN+U can choose the wrong magnetic order, or give one to a crystal that really has none."], "caution": "Some of these results are doubtful; see the notes after them.", "values": {"electron_mass_mₑ": 4.5, "electron_masses_by_direction_mₑ": {"in the ab plane": 5.1, "along c": 3.7}, "electron_density_of_states_mass_mₑ": 6.2, "effective_density_of_conduction_states_at_300_K_per_cm3": 3.9e+20, "conduction_bottom_at": "near k = (0.17, 0.12, 0)", "distance_to_the_next_conduction_band_of_its_spin_eV": 0.0, "distance_to_the_conduction_bottom_of_the_other_spin_eV": 1.71, "hole_mass_mₑ": 2.4, "hole_masses_by_direction_mₑ": {"in the ab plane": 2.1, "along c": 3.3}, "hole_density_of_states_mass_mₑ": 2.1, "effective_density_of_valence_states_at_300_K_per_cm3": 7.6e+19, "valence_top_at": "Z", "distance_to_the_next_valence_band_of_its_spin_eV": 0.0, "distance_to_the_valence_top_of_the_other_spin_eV": 0.16}, "structure": {"cell": {"a": 4.625, "c": 9.162}, "sites": [["Cr", "2a", 0, 0, 0], ["Zr", "2a", 0, 0, 0.3304], ["Ti", "2a", 0, 0, 0.669], ["O", "4c", 0.1846, 0.1846, 0.8356], ["O", "4c", 0.202, 0.202, 0.1551], ["O", "4c", 0.2088, 0.2088, 0.5076]], "relaxed_in": "r²SCAN+U (U = 1 eV on Cr and 1.4 eV on Ti)", "starting_structure": "a calculated one from the Alexandria database"}, "ground_state": {"method": "r²SCAN+U", "program": "dft", "energy_above_hull_meV_per_atom": 103, "magnetic_order": "ferromagnetic"}, "notes_on_the_results": {"notes": ["Two bands of one spin meet at the valence top, to within 5 meV.", "HSE06 puts the valence top at Γ, so the holes' masses may differ from these.", "The gap of these bands, 0.48 eV, is well under HSE06's, 1.70, but HSE06 can overstate the gaps of such compounds, so either may be the nearer.", "The real crystal may be a metal, without these band edges.", "The remaining notes are on the crystal's structure and ground state.", "In our tests on oxides of tetravalent or pentavalent Cr, so narrow a gap in r²SCAN with a U was typically a quarter of HSE06's. So it may be several times too narrow, though the only one that we could set against measurement was too wide."], "on_the_method": {"known_error": "We have no test on magnets or on bands as narrow as its electrons', whose masses depend strongly on the functional and the U, and whose real carriers often hop as small polarons."}}, "run_times": {"this_property": ["r²SCAN+U single point with band energies, 6 runs (18 atoms, 196 k-points, spin-polarised): from 19 s (bands at 23 k-points) to 68 s (bands at 320 k-points) on 16 vCPUs (AMD EPYC), summing to 4.3 min.", "r²SCAN+U single point with band energies (18 atoms, 196 k-points, bands at 1 k-point, spin-polarised): 59 s on 4 vCPUs (AMD EPYC).", "BoltzTraP2, band interpolation and Boltzmann transport (18 atoms, 9 bands, 450 irreducible k-points): 17 s on 4 vCPUs (Intel Xeon).", "Together these used 73 vCPU-minutes."]}}